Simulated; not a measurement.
{"formula": "BiMg2RhO6", "space_group": "R3", "property": "spin–orbit splittings at the band edges", "method": {"name": "r²SCAN with spin–orbit coupling", "program": "dft", "known_error": "In our tests on 11 semiconductors with no atom heavier than tellurium, r²SCAN's split-off energies were typically 5% under the measured ones (in Carrier and Wei, arXiv:cond-mat/0403409), while its gaps are usually too narrow, and its spin splittings have had only one test against measurement (Sakano et al., arXiv:1205.3005)."}, "notes": ["The bands, and so the gap, were made self-consistent with spin–orbit coupling, with no atom moved.", "Coordinates of k are in the reciprocal axes of the conventional cell."], "caution": "Some of these results are doubtful; see the notes after them.", "values": {"r²SCAN_gap_without_the_coupling_eV": 0.14, "r²SCAN_gap_with_the_coupling_eV": 0.14, "valence_top_at": "near k = (0.46, −0.33, 0.92)", "conduction_bottom_at": "Γ", "valence_spin_splitting_meV": 69, "conduction_spin_splitting_meV": 0, "conduction_spin_splitting_coefficient_α_eV_Å": 0.14}, "structure": {"cell": {"a": 5.263, "c": 14.082}, "sites": [["Bi", "3a", 0, 0, 0], ["Mg", "3a", 0, 0, 0.207], ["Mg", "3a", 0, 0, 0.7147], ["Rh", "3a", 0, 0, 0.5099], ["O", "9b", 0.0085, 0.6958, 0.1076], ["O", "9b", 0.0519, 0.3679, 0.271]], "relaxed_in": "r²SCAN", "starting_structure": "a calculated one from the Alexandria database"}, "ground_state": {"method": "r²SCAN", "program": "dft", "energy_above_hull_meV_per_atom": 63, "magnetic_order": "none"}, "notes_on_the_results": {"notes": ["r²SCAN's gap with the coupling, 0.14 eV, is well under HSE06's with spin–orbit coupling, 1.03, which can make the spin splittings many times too large.", "Without the coupling, neither edge is a threefold level that lies clear of the other bands, so no split-off energy is given.", "Spins at the valence edge: the band's two branches lie 69 meV apart. The edge is a valley away from the k-points at which time reversal makes them meet, so it has no linear coefficient. Of such points the band comes nearest to the edge at the zone-boundary point k = (0, 0.5, 1), 24 meV lower, near which its branches part by 2αk, with α of 0.18 eV Å roughly along [1 1 0], 0.08 roughly along [2 −1 0], and next to nothing at right angles to both.", "Spins at the conduction edge: the band's two branches lie within 1 meV of each other. Near Γ they part by 2αk, with a linear coefficient α of 0.14 eV Å across [0 0 1] and next to nothing along it. The spins circle round the point at right angles to k, in Rashba's pattern. Their component along any one axis makes up at most 50% of their squared length, with each direction of k weighted by its splitting squared. Rashba's pattern makes up 89% of the spins' squared length, with the same weights.", "The remaining notes are on the crystal's structure and ground state.", "In r²SCAN, a gap as narrow as this crystal's is often half the real one, or less."]}, "run_times": {"this_property": ["r²SCAN+SOC single point with band energies (10 atoms, 5×5×5 k-mesh, with a search for the band edges over many further k-points): 14 s on 16 vCPUs (AMD EPYC)."]}}